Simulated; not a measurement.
{"formula": "Nb3Se5", "space_group": "P1", "property": "electric field gradients and quadrupole couplings", "method": {"name": "r²SCAN", "program": "dft", "known_error": "In our tests on 74 crystals, 83 quadrupole couplings of various elements lay typically 10% from the measured ones, and within 25% four times in five, though small ones can be far off."}, "notes": ["The gradients are for atoms at rest. Vzz is the tensor's principal value of largest size. A coupling is the size of eQVzz/h, for the isotope's tabulated quadrupole moment Q (Stone, IAEA, INDC(NDS)-0833, 2021). A site's number counts its element's sites in the structure's order."], "caution": "The crystal's structure or ground state is in some doubt; see the notes after the results.", "values": {"sites": {"Nb1": {"Vzz_1e21_V_per_m2": -5.22, "asymmetry": 0.5, "Vzz_axis": "at 67° to its shortest bond (to Se)", "isotope": "93Nb", "quadrupole_coupling_size_MHz": 40.4, "highest_NQR_line_MHz": 6.59}, "Nb2": {"Vzz_1e21_V_per_m2": -1.28, "asymmetry": 0.66, "Vzz_axis": "at 33° to its shortest bond (to Se)", "isotope": "93Nb", "quadrupole_coupling_size_MHz": 9.94, "highest_NQR_line_MHz": 1.6}, "Nb3": {"Vzz_1e21_V_per_m2": -6.98, "asymmetry": 0.63, "Vzz_axis": "at 14° to its shortest bond (to Se)", "isotope": "93Nb", "quadrupole_coupling_size_MHz": 54.0, "highest_NQR_line_MHz": 8.71}, "Nb4": {"Vzz_1e21_V_per_m2": -6.84, "asymmetry": 0.36, "Vzz_axis": "at 23° to its shortest bond (to Se)", "isotope": "93Nb", "quadrupole_coupling_size_MHz": 52.9, "highest_NQR_line_MHz": 8.73}, "Nb5": {"Vzz_1e21_V_per_m2": -7.02, "asymmetry": 0.37, "Vzz_axis": "at 75° to its shortest bond (to Se)", "isotope": "93Nb", "quadrupole_coupling_size_MHz": 54.3, "highest_NQR_line_MHz": 8.95}, "Nb6": {"Vzz_1e21_V_per_m2": -2.88, "asymmetry": 0.52, "Vzz_axis": "at 56° to its shortest bond (to Se)", "isotope": "93Nb", "quadrupole_coupling_size_MHz": 22.3, "highest_NQR_line_MHz": 3.63}, "Se1": {"Vzz_1e21_V_per_m2": -2.15, "asymmetry": 0.64}, "Se2": {"Vzz_1e21_V_per_m2": 6.2, "asymmetry": 0.21}, "Se3": {"Vzz_1e21_V_per_m2": -6.52, "asymmetry": 0.28}, "Se4": {"Vzz_1e21_V_per_m2": 6.17, "asymmetry": 0.32}, "Se5": {"Vzz_1e21_V_per_m2": -3.09, "asymmetry": 0.47}, "Se6": {"Vzz_1e21_V_per_m2": -6.73, "asymmetry": 0.33}, "Se7": {"Vzz_1e21_V_per_m2": -6.79, "asymmetry": 0.21}, "Se8": {"Vzz_1e21_V_per_m2": 6.54, "asymmetry": 0.04}, "Se9": {"Vzz_1e21_V_per_m2": -2.64, "asymmetry": 0.43}, "Se10": {"Vzz_1e21_V_per_m2": -6.13, "asymmetry": 0.21}}}, "structure": {"cell": {"a": 6.089, "b": 7.472, "c": 8.282, "alpha": 108.23, "beta": 97.23, "gamma": 105.58}, "sites": [["Nb", "1a", 0, 0, 0], ["Nb", "1a", 0.0734, 0.3114, 0.7826], ["Nb", "1a", 0.1961, 0.3893, 0.4043], ["Nb", "1a", 0.4046, 0.7865, 0.7995], ["Nb", "1a", 0.599, 0.1906, 0.1942], ["Nb", "1a", 0.8044, 0.5838, 0.599], ["Se", "1a", 0.0354, 0.6493, 0.9169], ["Se", "1a", 0.1038, 0.9453, 0.6898], ["Se", "1a", 0.2319, 0.0353, 0.2993], ["Se", "1a", 0.305, 0.3578, 0.0983], ["Se", "1a", 0.4539, 0.4304, 0.7055], ["Se", "1a", 0.5017, 0.7434, 0.4962], ["Se", "1a", 0.6355, 0.837, 0.1024], ["Se", "1a", 0.6974, 0.1511, 0.8899], ["Se", "1a", 0.8151, 0.2133, 0.4882], ["Se", "1a", 0.9037, 0.5492, 0.2974]], "relaxed_in": "r²SCAN", "starting_structure": "a guess, made by putting other elements into another crystal's structure, and relaxing or resizing it with learned potentials"}, "ground_state": {"method": "r²SCAN", "program": "dft", "energy_above_hull_meV_per_atom": 20, "magnetic_order": "none"}, "notes_on_the_results": {"notes": ["By Löwdin's projections, Nb3's d orbitals hold 4.23 electrons, and dxy + dx²−y² − (dxz + dyz)/2 − dz² is −0.07, with z along the axis of Vzz; Nb4's d orbitals hold 4.25 electrons, and dxy + dx²−y² − (dxz + dyz)/2 − dz² is −0.08, with z along the axis of Vzz; Nb5's d orbitals hold 4.23 electrons, and dxy + dx²−y² − (dxz + dyz)/2 − dz² is −0.10, with z along the axis of Vzz. These counts move charge from anions to cations, so they compare only between sites with like neighbours, and to about 0.03 electron. A positive imbalance makes Vzz more positive, but uneven p orbitals, which aren't counted, often outweigh it.", "At Se1, Se2, Se3, Se4, Se5, Se6, Se7, Se8, Se9 and Se10, a coarser mesh of k-points may change the gradient by up to a quarter, or by 0.04 × 10²¹ V/m² where it is small.", "The remaining notes are on the crystal's structure and ground state.", "The ground state's bands, in r²SCAN, touch or overlap only slightly, and that functional can close a real gap."]}, "run_times": {"this_property": ["r²SCAN single point with electric field gradients, 2 runs (16 atoms): 52 s (288 k-points) and 2.0 min (672 k-points) on 16 vCPUs (AMD EPYC).", "r²SCAN single point (16 atoms, 288 k-points): 78 s on 16 vCPUs (AMD EPYC).", "Together these used 67 vCPU-minutes."]}}